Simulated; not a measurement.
{"formula": "Ba2Ag2Al", "space_group": "C2/c", "property": "plasma frequency and Fermi velocity", "method": {"name": "r²SCAN", "program": "The DFT code and BoltzTraP2 26.3.1", "known_error": "In our tests on 28 metals, its plasma frequencies missed the measured ones by 13% in the median and were mostly too high, most of all in the magnets Fe and FeSn, at 1.7 and 2.6 times the measured."}, "notes": ["BoltzTraP2 interpolated the bands from 1397 irreducible k-points. The sums over the Fermi surface are at 300 K, without spin–orbit coupling. The plasma frequency is Drude's, unscreened. All electrons are taken to have one mean free path λ, which isn't calculated. Correlations that make electrons heavier are left out."], "structure": {"cell": {"a": 10.926, "b": 6.451, "c": 8.834, "beta": 102.53}, "sites": [["Ba", "8f", 0.1537, 0.1235, 0.155], ["Ag", "8f", 0.1163, 0.3828, 0.4996], ["Al", "4e", 0, 0.6285, 0.25]], "relaxed_in": "r²SCAN", "starting_structure": "a calculated one from the Alexandria database"}, "values": {"plasma_frequency_eV": 2.38, "rms_fermi_velocity_1e5_m_per_s": 3.32, "resistivity_times_mean_free_path_1e-16_ohm_m2": 30.9, "lowest_plasma_frequency_eV": 2.17, "highest_plasma_frequency_eV": 2.63, "resistivity_times_mean_free_path_along_best_axis_1e-16_ohm_m2": 26.4, "resistivity_times_mean_free_path_along_worst_axis_1e-16_ohm_m2": 35.4}, "ground_state": {"method": "r²SCAN", "program": "dft", "energy_above_hull_meV_per_atom": 37, "magnetic_order": "none"}, "notes_on_the_results": {"notes": ["The plasma frequency is 2.63 eV at 13° from [10−1], 2.32 along b and 2.17 at 21° from the normal to the ab plane, with a root mean square of 2.38. On their own k-mesh, these sums have 0.60 states per eV and atom at the Fermi level.", "The resistivity times λ is 26.4 × 10⁻¹⁶ Ω m² at 15° from a, 32.4 along b and 35.4 at 15° from the normal to the ab plane, with a harmonic mean of 30.9."]}, "run_times": {"this_property": ["r²SCAN single point with band energies, 7 runs (10 atoms, 144 k-points): from 12 s (bands at 516 k-points) to 40 s (bands at 1,397 k-points) on 16 vCPUs, summing to 2.5 min.", "BoltzTraP2, band interpolation and Boltzmann transport, 4 runs (10 atoms, 6 bands): from 3 s (73 irreducible k-points) to 10 s (1,397 irreducible k-points) on 4 vCPUs (AMD EPYC), summing to 19 s.", "Together these used 41 vCPU-minutes."]}}